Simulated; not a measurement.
{"formula": "Nb3FeRu2", "space_group": "Cmmm", "property": "Mössbauer parameters", "of": {"nucleus": "99Ru"}, "method": {"name": "r²SCAN", "program": "dft", "known_error": "In our tests its isomer shifts missed 11 measured ones by 0.06 mm/s on average, of a range of 1.9."}, "notes": ["The parameters are for atoms at rest. Velocities are for the γ ray of 89.4 keV. The coupling is eQVzz, for the excited level's tabulated quadrupole moment Q of +231 mb (Stone, IAEA, INDC(NDS)-0833, 2021). A site's number counts its element's sites in the structure's order.", "The hyperfine field rests on the calculated magnetic order, leaves out its orbital and dipolar parts, which can be as large, and isn't given as a value. In our tests on two oxides, with parallel spins, it was 0.9 and 2.9 times the measured one.", "The isomer shift is against Ru metal, from the density at the nucleus by a straight line that is fitted to the measured shifts of 11 sites. Four of those are complex ions, which we calculated in salts of our own choice. We haven't compared this nucleus's calculated couplings with measured ones.", "The gradients are those of the magnetic state, whose order, uneven filling of the orbitals or slight distortion can give a site a gradient or an asymmetry that the structure's symmetry forbids.", "The remaining notes are on the crystal's structure and ground state.", "r²SCAN puts the magnetic metals Cr, Fe and Co too low in energy beside many of their compounds, so one that has been made can seem unstable, most of all where that element is among its competing phases.", "r²SCAN can give a metal moments that are too large, or that the real one lacks, and can choose the wrong order."], "caution": "The crystal's structure or ground state is in some doubt; see the notes after the results.", "values": {"sites": {"Ru1": {"isomer_shift_mm_per_s": 0.22, "quadrupole_coupling_mm_per_s": 0.43, "Vzz_1e21_V_per_m2": 5.56, "asymmetry": 0.1, "Vzz_axis": "along c", "contact_hyperfine_field_T": null}, "Ru2": {"isomer_shift_mm_per_s": -0.05, "quadrupole_coupling_mm_per_s": 0.21, "Vzz_1e21_V_per_m2": 2.7, "asymmetry": 0.52, "Vzz_axis": "along c", "contact_hyperfine_field_T": null}, "Ru3": {"isomer_shift_mm_per_s": 0.09, "quadrupole_coupling_mm_per_s": -0.22, "Vzz_1e21_V_per_m2": -2.87, "asymmetry": 0.25, "Vzz_axis": "along c", "contact_hyperfine_field_T": null}}, "mean_isomer_shift_mm_per_s": 0.09}, "structure": {"cell": {"a": 4.411, "b": 13.293, "c": 6.327}, "sites": [["Nb", "4k", 0, 0, 0.2468], ["Nb", "8n", 0, 0.3299, 0.2409], ["Fe", "4i", 0, 0.1634, 0], ["Ru", "2b", 0.5, 0, 0], ["Ru", "2c", 0.5, 0, 0.5], ["Ru", "4j", 0, 0.1651, 0.5]], "relaxed_in": "r²SCAN", "starting_structure": "a calculated one from the Alexandria database"}, "ground_state": {"method": "r²SCAN", "program": "dft", "energy_above_hull_meV_per_atom": 55, "magnetic_order": "antiferromagnetic", "kind_of_order_is_decided_in_this_method": false}, "notes_on_the_results": {"notes": ["At Ru1 the calculation gives a contact hyperfine field of zero.", "At Ru2 the calculation gives a contact hyperfine field of zero.", "At Ru3 the calculation gives a contact hyperfine field of zero.", "By Löwdin's projections, Ru1's d orbitals hold 7.27 electrons, and dxy + dx²−y² − (dxz + dyz)/2 − dz² is −0.03, with z along the axis of Vzz; Ru2's d orbitals hold 7.33 electrons, and dxy + dx²−y² − (dxz + dyz)/2 − dz² is +0.04, with z along the axis of Vzz; Ru3's d orbitals hold 7.30 electrons, and dxy + dx²−y² − (dxz + dyz)/2 − dz² is +0.03, with z along the axis of Vzz. These counts move charge from anions to cations, so they compare only between sites with like neighbours, and to about 0.03 electron. A positive imbalance makes Vzz more positive, but uneven p orbitals, which aren't counted, often outweigh it.", "The remaining notes are on the crystal's structure and ground state.", "The magnetic order is undecided, since the lowest states are too close to rank with confidence."]}, "run_times": {"this_property": ["r²SCAN single point with electric field gradients, 2 runs (24 atoms, spin-polarised): 1.9 min (240 k-points) and 4.0 min (576 k-points) on 16 vCPUs (Intel Xeon).", "r²SCAN single point (24 atoms, 270 k-points, spin-polarised): 2.2 min on 16 vCPUs (Intel Xeon).", "Together these used 2.1 vCPU-hours."]}}